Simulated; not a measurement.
{"formula": "NaLiV2O6", "space_group": "C2/c", "property": "band gap", "method": {"name": "HSE06, without phonons or spin–orbit coupling, but for the values that name the coupling", "program": "dft"}, "notes": ["HSE06's band edges were sought on its k-mesh, at points where the ground state's bands lie at or near their edges, and where its own levels pointed to a narrower gap. So a place that symmetry doesn't fix is usually taken from those bands, and is only rough.", "Coordinates of k are in the reciprocal axes of the conventional cell."], "structure": {"cell": {"a": 10.035, "b": 9.933, "c": 5.757, "beta": 111.75}, "sites": [["Na", "4e", 0, 0.1019, 0.25], ["Li", "4e", 0, 0.7858, 0.25], ["V", "8f", 0.1883, 0.4149, 0.2085], ["O", "8f", 0.1188, 0.2676, 0.0999], ["O", "8f", 0.1341, 0.0929, 0.6809], ["O", "8f", 0.1363, 0.4645, 0.4618]], "relaxed_in": "r²SCAN", "starting_structure": "a calculated one from the Materials Project"}, "values": {"band_gap_eV": 4.72, "gap_type": "indirect", "valence_top_at": "near k = (0.53, 0, 0.37)", "conduction_bottom_at": "near k = (0.76, 0, −0.23)", "least_direct_gap_eV": 4.79, "least_direct_gap_at": "near k = (0.41, 0, −0.25)", "band_gap_with_spin_orbit_eV": 4.72}, "ground_state": {"method": "r²SCAN", "program": "dft", "energy_above_hull_meV_per_atom": 0, "band_gap_eV": 3.52, "magnetic_order": "none"}, "notes_on_the_results": {"notes": ["Spin–orbit coupling doesn't change the gap in r²SCAN on this structure, and so is taken not to change HSE06's."], "on_the_method": {"known_error": "In our tests on 35 oxides of early transition metals to which it gave over 4 eV, HSE06's gap was always wider than the measured one, mostly an edge of absorption, by 1.0 eV on average."}}, "run_times": {"this_property": ["HSE06 single point with band energies (20 atoms, 24 k-points, bands at 8 k-points): 28 s on 16 vCPUs (Intel Xeon).", "r²SCAN+SOC single point with band energies (20 atoms, 36 k-points, with a search for the band edges over many further k-points): 15 s on 16 vCPUs (Intel Xeon).", "Together these used 11 vCPU-minutes.", "Of these, the runs added for a study of the band edges with spin–orbit coupling (methods run: r²SCAN+SOC) used 4.0 vCPU-minutes.", "A calculation may also rest on runs that weren't added for it."]}}